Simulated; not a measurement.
{"formula": "ZrCrSi", "space_group": "Pnma", "property": "magnetic ground state among collinear orders", "method": {"name": "r²SCAN", "program": "dft", "known_error": "On metals of V to Ni other than oxides and halides in our tests, it told rightly whether a magnet has a net moment or is an antiferromagnet in 82 of 96, made strong magnets' net moments 14% too large on average, and gave moments to 13 of 22 that have no magnetic order."}, "notes": ["The moments are spins alone, and a site's is that within a sphere whose radius is about 0.4 of its atom's shortest bond.", "A real form can lie above another if it is made at high pressure or temperature. DFT can also misrank two forms, as r²SCAN puts rutile above anatase, and hcp Co above bcc.", "r²SCAN puts the magnetic metals Cr, Fe and Co too low in energy beside many of their compounds, so one that has been made can seem unstable, most of all where that element is among its competing phases.", "r²SCAN can give a metal moments that are too large, or that the real one lacks, and can choose the wrong order.", "r²SCAN's large moments on Cr made several metals' volumes over 5% too large in our tests."], "caution": "Some of these results are doubtful; see the notes after them.", "values": {"magnetic_order": "antiferromagnetic", "kind_of_order_is_decided_in_this_method": true, "net_moment_μB_per_formula_unit": 0.0, "site_moments_μB": {"Zr": [0.17, -0.17], "Cr": [2.72, -2.72]}, "list_of_orders": [{"order": "the ground state's order (spins opposed in all of the Cr–Cr pairs at 2.72 Å and none at 4.53 Å)", "energy_meV_per_magnetic_atom": -290}, {"order": "spins opposed in all of the Cr–Cr pairs at 2.72 Å and half at 4.53 Å", "energy_meV_per_magnetic_atom": -216}, {"order": "spins opposed in all of the Cr–Cr pairs at 2.72 Å and all at 4.53 Å", "energy_meV_per_magnetic_atom": -173}, {"order": "spins opposed in half of the Cr–Cr pairs at 2.72 Å and all at 4.53 Å", "energy_meV_per_magnetic_atom": -146}, {"order": "parallel spins", "energy_meV_per_magnetic_atom": 0}]}, "structure": {"cell": {"a": 6.721, "b": 3.7, "c": 7.93}, "sites": [["Zr", "4c", 0.0324, 0.25, 0.1709], ["Cr", "4c", 0.1309, 0.25, 0.5586], ["Si", "4c", 0.2632, 0.25, 0.8643]], "relaxed_in": "r²SCAN", "starting_structure": "a calculated one from the Materials Project"}, "ground_state": {"method": "r²SCAN", "program": "dft", "energy_above_hull_meV_per_atom": 25}, "notes_on_the_results": {"notes": ["By their coarse meshes of k-points, the list's energies can be several meV off.", "The crystal lies 25 meV per atom above another structure of this formula, one built by analogy with a form of ZrVSi, in space group P4/nmm.", "Spins are opposed in all of the Cr–Cr pairs at 2.72 Å and in none at 3.70 Å. The spins form alternating (010) layers, 1.8 Å apart.", "This is the lowest state found from 25 collinear starts. The list's distances and energies, per Cr, are from rougher runs with fewer k-points, on one structure close to the final one. With the two compared states relaxed and with the full k-points, this state lies 217 meV per Cr below parallel spins. The list leaves out further states, from +18.6 up.", "Parallel spins gain 68 meV per Cr over the state without moments, to which they first led, when they are relaxed from the opposed order's symmetrised structure and larger moments. That shifts atoms by up to 0.15 Å, and the gain includes any tilts or other moves that come with it. The comparison of the orders is with that state."]}}